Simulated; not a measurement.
{"formula": "Bi4Cu4S9", "space_group": "Pnma", "property": "point defect", "of": {"defect": "Se on S's site", "site": ["S", "4c", 0.0303, 0.25, 0.8842]}, "method": {"name": "HSE06 supercell at one k-point, with the atoms held where r²SCAN left them after a search in PBEsol, and corrected for its size", "program": "VASP 6.6.1, with our DFT code for the band gap and the permittivities, and pydefect 0.10.1 for the correction"}, "notes": ["An electron that might trap itself beside it wasn't sought. Only the nearest neighbours are listed, so longer bonds may be left out.", "The remaining notes are on the crystal's structure and ground state.", "The ground state's band edges weren't searched for again with spin–orbit coupling, so its gap with that may be too wide. The ground state's two gaps alone don't show whether spin–orbit coupling has inverted the bands.", "r²SCAN puts Cu's and Ag's filled d levels too high, so such a compound's gap is typically 0.6 to 1.1 eV too narrow, and can close.", "With spin–orbit coupling a gap in r²SCAN is usually too narrow, unless the bands are inverted, so it needn't be nearer the real one than the gap without."], "caution": "The crystal's structure or ground state is in some doubt; see the notes after the results.", "structure": {"cell": {"a": 31.896, "b": 3.924, "c": 11.616}, "sites": [["Bi", "4c", 0.0275, 0.25, 0.1302], ["Bi", "4c", 0.2205, 0.25, 0.8524], ["Bi", "4c", 0.3918, 0.25, 0.2644], ["Bi", "4c", 0.4097, 0.25, 0.896], ["Cu", "4c", 0.0153, 0.25, 0.5816], ["Cu", "4c", 0.1362, 0.25, 0.1122], ["Cu", "4c", 0.1947, 0.25, 0.5657], ["Cu", "4c", 0.3053, 0.25, 0.6575], ["S", "4c", 0.0203, 0.25, 0.3691], ["S", "4c", 0.0303, 0.25, 0.8842], ["S", "4c", 0.0857, 0.25, 0.6089], ["S", "4c", 0.1435, 0.25, 0.9195], ["S", "4c", 0.154, 0.25, 0.4027], ["S", "4c", 0.1899, 0.25, 0.2473], ["S", "4c", 0.2628, 0.25, 0.5068], ["S", "4c", 0.3165, 0.25, 0.1733], ["S", "4c", 0.4023, 0.25, 0.6683]], "relaxed_in": "r²SCAN", "starting_structure": "a measured one from the Crystallography Open Database"}, "values": {"host_band_gap_eV": 1.55, "stable_charges": [0], "transition_levels": []}, "ground_state": {"method": "r²SCAN", "program": "our DFT code", "energy_above_hull_meV_per_atom": 17, "magnetic_order": "none"}, "notes_on_the_results": {"notes": ["Charges from +2 to −2 were calculated, in a supercell of 204 atoms whose images lie 11.6 Å apart. There, at one mean-value k-point, away from Γ, VASP relaxed 17 defect structures with PBEsol, and then, with r²SCAN, the best at each charge that the defect held. A relaxation stops, often at its first step in the second functional, once it is predicted to gain under 4 meV more in the first or 8 meV in the second, and that gain is counted. One that runs out of steps may have up to 50 meV left. The size correction (after Kumagai and Oba) uses a static permittivity of 22 to 103 by axis. Of three sites it is on the one that is lowest at a charge of 0, by 0.00 and 0.14 eV in PBEsol. Its other charges were started only there, and on another site its levels may differ. Of the nine sites that S has, only three were calculated.", "VASP then ran HSE06 on one of the defect's structures and on the perfect cell, with the atoms held. Those are the states that were stable in r²SCAN or might become so, and the hybrid hasn't tested any other charge. The valence-band top is the perfect cell's highest level, moved by r²SCAN's step from its k-point to the true top, and the gap of 1.5 eV is HSE06's by our DFT code. These values leave out spin–orbit coupling, which narrows the ground state's gap by 0.48 eV.", "The defect is neutral at every Fermi level, with no level found in the gap. No positive state was found to be stable in the gap. No negative state was found to be stable in the gap.", "Counting from the valence-band top, the study from r²SCAN's energies, in the same gap, has no level in the gap.", "At a charge of 0, it has 5 Bi at 2.81 to 3.40 Å, where S had 5 Bi at 2.70 to 3.46 Å.", "The remaining notes are on the crystal's structure and ground state.", "Learned potentials relaxed some other structures of this formula and put them higher, and DFT didn't calculate them, so one may still be lower."], "on_the_method": {"known_error": "This sort of defect wasn't checked systematically, but donors' levels deeper than 0.1 eV were 0.3 eV from measured ones on average, and anion vacancies' 0.5 eV."}}, "run_times": {"this_property": ["Our DFT code, r²SCAN single point (68 atoms, 10 k-points): 23 s on 16 vCPUs (AMD EPYC).", "Our DFT code, HSE06 single point with band energies (68 atoms, 6 k-points, bands at 3 k-points): 16 min on 32 vCPUs (Intel Xeon).", "Our DFT code, r²SCAN single point with band energies (68 atoms, 16 k-points, bands at 4 k-points): 26 s on 16 vCPUs (AMD EPYC).", "Our DFT code, r²SCAN DFPT Γ-point phonons, permittivity and Born charges with their ground state (68 atoms, 20 k-points, 88-point k-mesh for the density and further k-points of its own for the field's response): 23 min on 32 vCPUs (AMD EPYC).", "pydefect, finite-size charge corrections, 17 runs: 3 to 10 s each on 4 vCPUs, summing to 94 s.", "Its runs, timed or not, include those on the perfect crystal, and the semilocal search for the defect's structures."]}}